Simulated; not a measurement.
{"formula": "Rb5Ce2Cl12", "space_group": "C2/m", "property": "magnetic ground state among collinear orders", "method": {"name": "r²SCAN+U (U = 1 eV on Ce)", "program": "dft", "known_error": "On oxides and halides of Ce and uranium we have tested it on only two measured magnets, which are too few to give its error."}, "notes": ["The moments are spins alone, and a site's is that within a sphere whose radius is about 0.4 of its atom's shortest bond.", "The polarisation is averaged over about 0.1 eV.", "The electrons with a U may settle in several states, and this is the lowest that a search found in this cell. The moment on Ce is the spin alone, without the orbital moment, which opposes the spin and is usually larger."], "caution": "Some of these results are doubtful; see the notes after them.", "values": {"magnetic_order": "ferromagnetic", "kind_of_order_is_decided_in_this_method": false, "net_moment_μB_per_formula_unit": 1.0, "magnetisation_T": 0.019, "site_moments_μB": {"Ce": 0.54}, "spin_polarisation_at_fermi_level_percent": 100, "whole_band_gap_of_the_insulating_spin_eV": 2.44, "list_of_orders": [{"order": "spins opposed in none of the Ce–Ce pairs at 4.98 Å, none at 5.04 Å, all at 7.94 Å and none at 8.10 Å", "energy_meV_per_magnetic_atom": 0.0}, {"order": "spins opposed in none of the Ce–Ce pairs at 4.98 Å, none at 5.04 Å, none at 7.94 Å and all at 8.10 Å", "energy_meV_per_magnetic_atom": 0.0}, {"order": "parallel spins", "energy_meV_per_magnetic_atom": 0}, {"order": "spins opposed in none of the Ce–Ce pairs at 4.98 Å, none at 5.04 Å, all at 7.94 Å and all at 8.10 Å", "energy_meV_per_magnetic_atom": 0.0}, {"order": "spins opposed in all of the Ce–Ce pairs at 4.98 Å, none at 5.04 Å, half at 7.94 Å and none at 8.10 Å", "energy_meV_per_magnetic_atom": 1.3}]}, "structure": {"cell": {"a": 15.877, "b": 10.019, "c": 8.098, "beta": 102.24}, "sites": [["Rb", "2a", 0, 0, 0], ["Rb", "4i", 0.2485, 0, 0.4967], ["Rb", "4i", 0.363, 0, 0.9827], ["Ce", "4h", 0, 0.2487, 0.5], ["Cl", "4i", 0.0767, 0, 0.6582], ["Cl", "4i", 0.465, 0, 0.6694], ["Cl", "8j", 0.1043, 0.2013, 0.2749], ["Cl", "8j", 0.1527, 0.3022, 0.7177]], "relaxed_in": "r²SCAN+U (U = 1 eV on Ce)", "starting_structure": "a calculated one from the Alexandria database"}, "ground_state": {"method": "r²SCAN+U", "program": "dft", "energy_above_hull_meV_per_atom": 58}, "notes_on_the_results": {"notes": ["By their coarse meshes of k-points, the list's energies can be several meV off.", "The magnetic order is undecided, since the lowest states are too close to rank with confidence. One of them has opposed spins and no net moment, and the values are for another.", "This is the lowest state found from 13 collinear starts. The list's distances and energies, per Ce, are from rougher runs with fewer k-points, on the structure relaxed from parallel spins. With the full k-points, and relaxed only where that promised a gain, the best other state lies within 0.1 meV per Ce of it. The list leaves out further states, from +0.2 up.", "It is a half-metal, with its gap in the minority spin.", "The crystal comes out as a metal with its U, which suits insulators: a U favours moments, and an order of charges or orbitals that would open a gap can be missed."]}}